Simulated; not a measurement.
{"step": "MoO(NH)Cl2* → MoOCl2* + NH*", "face": "β-Mo₂N(001)", "about": "Part of a network of reactions for the thermal atomic layer deposition of Mo2N on itself. The slab was cut from the crystal at rev-vdW-DF2's lattice (a = 4.244, c = 7.987 Å), and is 10.3 Å thick, with its lowest 67% of atoms held and Mo and N outermost. In rev-vdW-DF2 it had the lowest surface energy of 12 endings with the film's own formula, of 8 low-index faces that aren't polar, each in its smallest cell. In rev-vdW-DF2's tests of this slab with Cl, CO and an adatom, a finer k-mesh than the energies' moved an energy of adsorption by up to 0.03 eV (1.3%), a wider cell (where the site was the same) by 0.01 eV (0.4%), and more held layers by 0.01 eV (0.6%), where the percentages are of those energies' mean size. In rev-vdW-DF2 3.5% of the bulk crystal's phonon modes are imaginary, down to 125i cm⁻¹, so it may distort, though this slab didn't. By that functional's static energies this ending would take up more N wherever the film is stable, so a lone fragment here binds to a face that would probably be partly covered. Vibrations are taken on a rigid slab, so by the reduced mass the stretch of a bond to one of its N, other than H's, can be a quarter or more too low. The film is taken to be this form of the crystal, though it may grow in another, or be amorphous.", "method": "Plane-wave PAW DFT in our DFT code. rev-vdW-DF2 made the structures and vibrations, from starts that learned potentials proposed, and r²SCAN+rVV10, optB88-vdW and RPBE are single points on those structures. optB88-vdW is close kin to rev-vdW-DF2, so their agreement shows little, and RPBE has no dispersion, so it binds large fragments too weakly. A star marks what is adsorbed. Each fragment is alone in its cell on a clean face, where a film that grows is crowded and rough. Energies are electronic, with no zero-point energy unless they say so. The slab is Mo72N36, with its lowest 72 atoms held, in a cell of 1.08 nm² by 25 Å, with a dipole correction. Its k-mesh is 2×2 shifted for structures and 3×3 shifted for energies, which are extrapolated from a Gaussian smearing of 0.2 eV. Each energy had a search for lower electronic states. rev-vdW-DF2's also tested for a magnet, and the other methods have spin only where it found one. Wavenumbers are with the slab held still, so by the reduced mass the stretch of a bond to one of its atoms is too low, by up to about half where that atom is much the lighter. Reactants and products are each at their lowest found, and apart, from runs that aren't among those timed here. Atoms count as bonded within 1.22 times the sum of their covalent radii plus 0.1 Å, and hollows of different stacking aren't told apart.", "search": "The learned potential PET-MAD began 18 scans and 40 guesses with the bonds half made, and refined the lowest, which it also tried at 24 other places. Another learned potential climbed from 32 copies of the lowest tops. DFT tried 2 of the lowest paths, and a lower one may exist. Moves between sites and conformers are taken to be faster than the step. One calculator jumped between all these structures, which is the likely cause of any warning on its trajectory's energy.", "known_errors": ["Against 15 barriers of small molecules on Ru, Rh, Ir and NiAl, derived from measurements (three are those of functionals that match molecular beams, one of them RPBE), the mean absolute error was 0.41 eV (46% of the mean size) in rev-vdW-DF2, 0.50 (55%) in r²SCAN+rVV10, 0.35 (39%) in optB88-vdW and 0.16 (18%) in RPBE. On average rev-vdW-DF2 put the 7 from the gas 0.56 eV (77%) too low, the 5 splittings on the surface 0.29 eV (31%) too low and the 3 recombinations 0.28 eV (22%) too high. In rev-vdW-DF2, 29 differences between them of over 0.2 eV (0.87 on average) were 58% off, and 86% had the right sign. So rev-vdW-DF2 missed our pass mark (0.2 eV and 25%, with differences under 50% off and 85% right in sign). RPBE met it. Trends between faces are barely tested. No measured case had a halogen, a precursor or a large ligand, or was on Mo or a silicide.", "In all 26 whole reactions that were checked against tabulated enthalpies (of metal halides, carbonyls and RuO₄), all four methods put the way from the gaseous precursor to the film too far uphill, by a mean 1.6 to 1.9 eV a molecule (47% to 57% of the mean size). Their spread doesn't show this error, and how it's shared among the steps is unknown.", "A random 162 steps were searched again on PET-MAD alone, about three times as hard and from another seed. In rev-vdW-DF2 its top was over 0.1 eV lower (about 14% of a typical barrier) in 24, and that much higher in 11. Only 10 of the lower ones were converged saddles that lead to the products, and those were at most 0.5 eV lower.", "As a test of the program alone, VASP made r²SCAN+rVV10 single points on the same structures for 1099 steps of smaller fragments without spin. Its barriers differed from our DFT code's by a mean 0.004 eV (0.6% of their mean size), and by at most 0.03."], "outcome": "The top is a saddle that was converged on DFT's forces, with a negative curvature along its mode. DFT relaxations from its two sides gave the structures before and after it. Those could stop at 0.05 eV/Å, so either may be a shelf and no true minimum.", "top_above_the_reactants_eV": {"rev-vdW-DF2": 1.41, "r²SCAN+rVV10": 1.48, "optB88-vdW": 1.35, "RPBE": 1.48, "range": "0.13 eV, 9% of their mean size (0.13 eV without RPBE)"}, "reaction_energy_eV": {"rev-vdW-DF2": 0.4, "r²SCAN+rVV10": 0.54, "optB88-vdW": 0.39, "RPBE": 0.5, "range": "0.15 eV, 33% of their mean size (0.15 eV without RPBE)", "signs": "agree"}, "rates": {"about": "By transition-state theory, at kT/h over the highest in free energy of the top and the two sides, with no tunnelling, diffusion or count of equivalent paths. Where two fragments meet, a constant is per site, and is to be multiplied by both coverages. The adsorbate's atoms vibrate harmonically on a rigid slab, with imaginary modes and those under 50 cm⁻¹ raised to that, which understates the entropy of what is loosely bound.", "°C": [200, 300, 400], "forward": {"rev-vdW-DF2_zero_point_change_to_the_top_eV": -0.03, "rev-vdW-DF2_prefactor_over_the_top_at_300_°C_per_s": "6.0e+12", "log10_rate_constant_per_s": {"rev-vdW-DF2": [-2.0, 0.6, 2.5], "r²SCAN+rVV10": [-2.8, 0.0, 1.9], "optB88-vdW": [-1.4, 1.1, 2.9], "RPBE": [-2.8, 0.0, 1.9], "range": [1.4, 1.1, 1.0], "range_without_RPBE": [1.4, 1.1, 1.0]}}, "backward": {"rev-vdW-DF2_zero_point_change_to_the_top_eV": -0.01, "rev-vdW-DF2_prefactor_over_the_top_at_300_°C_per_s": "2.5e+12", "log10_rate_constant_per_s": {"rev-vdW-DF2": [1.7, 3.6, 4.9], "r²SCAN+rVV10": [2.5, 4.2, 5.4], "optB88-vdW": [2.3, 4.1, 5.3], "RPBE": [2.1, 3.9, 5.2], "range": [0.8, 0.6, 0.5], "range_without_RPBE": [0.8, 0.6, 0.5]}}}, "in_rev-vdW-DF2": {"apart": {"MoO(NH)Cl2*": "Mo to 4 Mo; Cl to 1 Mo (×2); N to 1 Mo; O to 1 Mo", "MoOCl2*": "Mo to 4 Mo; Cl to 1 Mo (×2); O to 1 Mo", "NH*": "N to 4 Mo"}, "along_the_path": {"before": {"eV_against_the_top_on_the_structures_mesh": -1.39, "parting_Mo1–N4_Å": 1.89, "bonded": "Mo to 4 Mo; Cl to 1 Mo (×2); N to 1 Mo; O to 1 Mo"}, "top": {"eV_against_the_top_on_the_structures_mesh": 0.0, "parting_Mo1–N4_Å": 2.74, "bonded": "Mo to 4 Mo; Cl to 1 Mo (×2); N to 2 Mo; O to 1 Mo"}, "after": {"eV_against_the_top_on_the_structures_mesh": -0.94, "parting_Mo1–N4_Å": 3.91, "bonded": "Mo to 4 Mo; Cl to 1 Mo (×2); N to 4 Mo; O to 1 Mo"}}, "at_the_top": {"bonds_to_the_slab_Å": {"Mo1–Mo(s)": [2.51, 2.71, 2.99, 3.26], "Cl2–Mo(s)": [2.52], "Cl3–Mo(s)": [2.47], "N4–Mo(s)": [2.05, 2.15], "O6–Mo(s)": [1.98]}, "own_bonds_Å": {"Mo1–Cl2": 2.48, "Mo1–Cl3": 2.5, "N4–H5": 1.03, "Mo1–O6": 1.85}, "bader_charge_e": -1.8, "bader_charges_e": {"Mo1": 1.15, "Cl2": -0.6, "Cl3": -0.55, "N4": -1.18, "H5": 0.33, "O6": -0.95}, "work_function_eV": {"clean": 4.15, "with_it": 4.54}, "d_band_centre_of_the_bonded_atoms_when_clean_eV": -0.31, "largest_move_of_a_slab_atom_Å": 0.39, "wavenumbers_cm-1": "99i 94 114 131 171 175 188 214 240 255 261 288 425 517 593 669 829 3313", "structure_Å": "Mo1 0.00 0.00 1.70; Cl2 -1.76 1.64 2.29; Cl3 -1.87 -1.58 2.24; N4 2.23 1.54 1.29; H5 2.13 2.35 1.92; O6 1.11 -1.47 1.77; Mo(s) 0.95 1.22 -0.28; Mo(s) -2.02 -1.69 -0.22; Mo(s) -1.93 1.26 -0.20; Mo(s) 0.89 -1.75 -0.18; Mo(s) 3.81 1.37 -0.16"}}, "run_times": ["a search for a fragment's poses with the learned potential PET-MAD (114 atoms): 1,158 s on 16 vCPUs (AMD EPYC).", "a search for a step's saddles with the learned potential PET-MAD (114 atoms): 1,211 s on 16 vCPUs (AMD EPYC).", "rev-vdW-DF2 search for a saddle and its ends in our DFT code, with the learned potential PET-MAD choosing the steps (114 atoms): 1,002 s on 16 vCPUs (AMD EPYC).", "rev-vdW-DF2 relaxation of a slab in our DFT code (108 atoms): 56 s on 16 vCPUs (AMD EPYC).", "rev-vdW-DF2 single point on a slab in our DFT code, with a search for lower electronic states, 3 runs (108 to 114 atoms): 35 to 529 s each on 16 vCPUs (AMD EPYC, Intel Xeon).", "r²SCAN+rVV10 single point on a slab in our DFT code, with a search for lower electronic states, 2 runs (108 to 114 atoms): 332 to 526 s each on 16 vCPUs (Intel Xeon).", "optB88-vdW single point on a slab in our DFT code, with a search for lower electronic states, 2 runs (108 to 114 atoms): 109 to 247 s each on 16 vCPUs (Intel Xeon).", "RPBE single point on a slab in our DFT code, with a search for lower electronic states, 2 runs (108 to 114 atoms): 107 to 180 s each on 16 vCPUs (AMD EPYC, Intel Xeon).", "searches for saddles and their ends with a learned potential, and not DFT (114 atoms): 21 s on one shared H100.", "rev-vdW-DF2 force constants of an adsorbate by finite differences in our DFT code (114 atoms): 1,625 s on 16 vCPUs (Intel Xeon)."]}